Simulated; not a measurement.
{"formula": "EuNi5As3", "space_group": "Cmcm", "property": "relaxed structure and formation energy", "method": {"name": "r²SCAN", "program": "dft", "known_error": "On compounds other than oxides and halides in our tests, it missed measured formation enthalpies by 0.06 eV per atom and volumes by 1.6% on average. Its competing phases and elements may have used any of our builds. Put on one zero, their energies agreed within 0.13 meV per atom in nine of ten, but about one magnetic run in fifty ended in another state."}, "notes": ["A learned potential took the relaxation's first steps, and DFT finished it. No distortion of lower symmetry was looked for, except any that an order of spins or orbitals brings, so the crystal may be unstable against one.", "The hull is built from a list of measured and predicted phases of these elements, in the same method. Most of those were relaxed by a learned potential and then loosely by DFT, which in a few left the potential's cell as it was.", "In our tests the cohesive energies of 22 transition metals missed by 0.4 eV per atom on average, and a compound carries its elements' errors in proportion.", "The states at the Fermi level are averaged over about 0.1 eV.", "A label such as Ni1 counts that element's sites, in the structure's order.", "Our list of phases has no other structure of this formula, so none was compared.", "r²SCAN puts Eu's filled 4f levels too high, which narrows the gap of a compound of divalent Eu or closes it, and its volume can be 5% too small.", "r²SCAN can choose the wrong magnetic order in a metal."], "caution": "Some of these results are doubtful; see the notes after them.", "structure": {"cell": {"a": 3.712, "b": 12.093, "c": 11.755}, "sites": [["Eu", "4c", 0, 0.1638, 0.25], ["Ni", "4a", 0, 0, 0], ["Ni", "8f", 0, 0.1933, 0.5668], ["Ni", "8f", 0, 0.4513, 0.1444], ["As", "4c", 0, 0.8853, 0.25], ["As", "8f", 0, 0.3789, 0.543]], "relaxed_in": "r²SCAN", "before_relaxation": {"source": "a calculated one from the Materials Project", "space_group": "Cmcm", "cell": {"a": 3.714, "b": 12.1, "c": 11.753}, "sites": [["Eu", "4c", 0, 0.1633, 0.25], ["Ni", "4a", 0, 0, 0], ["Ni", "8f", 0, 0.1935, 0.5665], ["Ni", "8f", 0, 0.451, 0.1445], ["As", "4c", 0, 0.885, 0.25], ["As", "8f", 0, 0.3789, 0.5428]]}}, "values": {"formation_energy_eV_per_atom": -0.58, "energy_above_hull_meV_per_atom": 0, "cohesive_energy_eV_per_atom": 4.36, "band_gap_eV": 0.0, "states_at_fermi_level_per_eV_per_atom": 0.56, "unenhanced_sommerfeld_coefficient_mJ_per_K2_per_mol_of_atoms": 1.31, "density_g_per_cm3": 8.44, "volume_Å3_per_atom": 14.66, "magnetic_order": "antiferromagnetic", "kind_of_order_is_decided_in_this_method": false, "net_moment_μB_per_formula_unit": 0.0, "dimensions_of_bonding": 3, "is_polar": false, "nearest_neighbours_Å": {"Ni–As": 2.26, "Eu–As": 3.1}, "neighbours": {"Eu": "7 As (4 at 3.10, 2 at 3.26 and 1 at 3.37 Å), 14 Ni at 3.33 to 3.74 Å and 2 Eu at 3.71 Å", "Ni1": "4 As at 2.42 Å and 6 Ni (2 at 2.47 and 4 at 2.58 Å) [2 more As at 3.25 Å]", "Ni2": "4 As (1 at 2.26, 1 at 2.35 and 2 at 2.42 Å), 5 Ni (1 at 2.47, 2 at 2.71 and 2 at 2.79 Å) and 2 Eu at 3.33 Å [NiAs₄ tetrahedron, angles 100 to 121°]", "Ni3": "4 As at 2.37 Å, 5 Ni (1 at 2.48, 2 at 2.58 and 2 at 2.71 Å) and 2 Eu at 3.40 Å", "As1": "6 Ni (2 at 2.35 and 4 at 2.37 Å) and 3 Eu (2 at 3.26 and 1 at 3.37 Å)", "As2": "7 Ni (1 at 2.26, 2 at 2.37 and 4 at 2.42 Å) and 2 Eu at 3.10 Å"}, "lowest_mixture_of_other_formulas": [{"formula": "Eu6Ni20As13", "space_group": "P-6", "share_of_atoms": 0.51, "formation_energy_eV_per_atom": -0.638, "structure_is_by_analogy": true}, {"formula": "EuNi9As5", "space_group": "P6_3/mmc", "share_of_atoms": 0.49, "formation_energy_eV_per_atom": -0.458, "structure_is_by_analogy": true}], "energy_above_that_mixture_meV_per_atom": -30}, "measured": ["The measured magnetic order of its Eu atoms is antiferromagnetic, down to 0.4 K, by magnetic susceptibility and specific heat, on a single crystal (Jiang et al., arXiv:1701.05326, 2017).", "The measured Néel temperature of its Eu atoms is 7.2 K, by specific heat, on a single crystal (Jiang et al., arXiv:1701.05326, 2017).", "The measured valence of the f ion is about 2.00, at 10 K, by x-ray absorption spectroscopy (Jiang et al., arXiv:1701.05326, 2017).", "A real order can be non-collinear, or repeat over a longer distance than any of the few arrangements that are calculated.", "Measured: saturation moment per atom 0.82 μB (orthorhombic LaCo5P3-type, in a saturating field, isothermal magnetisation).", "Measured: saturation moment per atom 0.81 μB (orthorhombic LaCo5P3-type, in a saturating field, isothermal magnetisation)."], "notes_on_the_results": {"notes": ["Through its 7 As, Eu shares faces with 2 Eu, edges with 14 Ni, and corners with 4 Eu and 18 Ni. Through its 4 As, Ni1 shares edges with 2 Eu and 8 Ni, and corners with 4 Eu and 8 Ni (Ni–As–Ni 129 to 134°). Through its 4 As, Ni2 shares edges with 3 Eu and 5 Ni, and corners with 3 Eu and 13 Ni (Ni–As–Ni 100 to 143°). Through its 4 As, Ni3 shares edges with 3 Eu and 6 Ni, and corners with 4 Eu and 10 Ni (Ni–As–Ni 103 to 143°).", "The formation energy is relative to distorted bcc Eu (antiferromagnetic in r²SCAN), ferromagnetic fcc Ni and black As (not its usual form).", "The relaxed crystal is itself among the listed phases, one from the Materials Project, and the Materials Project or the COD lists a sample in its space group.", "The magnetic order is undecided, since the lowest states are too close to rank with confidence."]}, "run_times": {"relaxation_and_ground_state": ["r²SCAN single point (18 atoms, 40 k-points, spin-polarised): 27 s on 4 vCPUs (AMD EPYC).", "r²SCAN single point, 12 runs (spin-polarised): from 18 s (18 atoms, 192 k-points, light settings) to 3.0 min (72 atoms, 48 k-points, light settings) on 16 vCPUs (AMD EPYC), summing to 12 min.", "r²SCAN relaxation (18 atoms, 180 k-points, spin-polarised, 5 steps): 39 s on 16 vCPUs (AMD EPYC).", "r²SCAN single point with band energies (36 atoms, 162 k-points, bands at 87 k-points, spin-polarised): 85 s on 16 vCPUs (AMD EPYC).", "Together these used 3.7 vCPU-hours."]}}